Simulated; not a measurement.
{"formula": "Ag3InF6", "space_group": "R-3c", "property": "spin–orbit splittings at the band edges", "method": {"name": "r²SCAN with spin–orbit coupling", "program": "dft", "known_error": "In our tests on 11 semiconductors with no atom heavier than tellurium, r²SCAN's split-off energies were typically 5% under the measured ones (in Carrier and Wei, arXiv:cond-mat/0403409), while its gaps are usually too narrow, and its spin splittings have had only one test against measurement (Sakano et al., arXiv:1205.3005)."}, "notes": ["The bands, and so the gap, were made self-consistent with spin–orbit coupling, with no atom moved.", "The crystal has an inversion, which with time reversal keeps every level twofold, so no band's spins are split.", "The remaining notes are on the crystal's structure and ground state.", "r²SCAN puts Cu's and Ag's filled d levels too high, so such a compound's gap is typically 1 to 2 eV too narrow, and can close."], "caution": "The crystal's structure or ground state is in some doubt; see the notes after the results.", "structure": {"cell": {"a": 9.885, "c": 11.157}, "sites": [["Ag", "18e", 0.2243, 0, 0.25], ["In", "6b", 0, 0, 0], ["F", "36f", -0.0033, 0.1652, 0.6138]], "relaxed_in": "r²SCAN", "starting_structure": "a calculated one from the Open Quantum Materials Database"}, "values": {"r²SCAN_gap_without_the_coupling_eV": 1.33, "r²SCAN_gap_with_the_coupling_eV": 1.24, "valence_top_at": "Γ", "conduction_bottom_at": "Γ", "valence_spin_splitting_meV": 0, "valence_spin_splitting_coefficient_α_eV_Å": 0, "conduction_spin_splitting_meV": 0, "conduction_spin_splitting_coefficient_α_eV_Å": 0}, "ground_state": {"method": "r²SCAN", "program": "dft", "energy_above_hull_meV_per_atom": 33, "magnetic_order": "none"}, "notes_on_the_results": {"notes": ["Without the coupling, neither edge is a threefold level that lies clear of the other bands, so no split-off energy is given.", "The remaining notes are on the crystal's structure and ground state.", "Another structure of this formula, one from the Materials Project in space group P2_1/c, lies 20 meV per atom below the crystal."]}, "run_times": {"this_property": ["r²SCAN+SOC single point with band energies (20 atoms, 32 k-points, with a search for the band edges over many further k-points): 16 s on 16 vCPUs (AMD EPYC)."]}}